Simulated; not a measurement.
{"formula": "CaHfV2O8", "space_group": "I-4m2", "property": "phonon spectrum", "method": {"name": "harmonic phonons by finite displacements in r²SCAN", "program": "The DFT code for the forces and phonopy 4.13 for the interpolation, with our own scripts for the force constants and sums", "known_error": "In our tests of r²SCAN on insulators without moments, the highest optical frequency at Γ, without any longitudinal shift, was typically 1.3% from the measured one (91 crystals) and the entropy at 298 K 1.2% (62), with nine in ten within about 6 and 4%, but one soft polar mode was 30% too low."}, "notes": ["The force constants are from frozen waves at 4 distinct wavevectors, on a superlattice that is at least 11 Å across.", "The LO–TO splitting is from Born charges and ε∞ found by perturbation theory with r²SCAN.", "The optical frequencies at Γ are without the shift of the longitudinal modes.", "The sums over the modes are given whether or not the crystal survives to each temperature, and leave out anharmonicity and thermal expansion.", "An instability between the calculated wavevectors could be missed, as could a weak one to a uniform strain.", "The Debye temperature is that of a Debye spectrum with the same mean frequency, and can lie far from the usual one, which rests on the sound waves.", "The dispersion's lines are in the reciprocal axes of the conventional cell, and run from Γ up to the wave that doubles the primitive cell. A point with * is interpolated, which is least sure for the lowest branches, and can make a real mode imaginary. At ζ = 0 the longitudinal modes have their shift for that direction.", "Wavevectors q are in the reciprocal axes of the conventional cell.", "The values leave out spin–orbit coupling.", "The remaining notes are on the crystal's structure and ground state.", "In our tests on thirteen oxides of pentavalent V, the gap in r²SCAN was from 13% narrower than the measured one to 30% wider, and more often wider."], "structure": {"cell": {"a": 6.985, "c": 6.128}, "sites": [["Ca", "2a", 0, 0, 0], ["Hf", "2c", 0, 0.5, 0.25], ["V", "2b", 0, 0, 0.5], ["V", "2d", 0, 0.5, 0.75], ["O", "8i", 0.1978, 0, 0.6646], ["O", "8i", 0.3219, 0, 0.06]], "relaxed_in": "r²SCAN", "starting_structure": "a calculated one from the Alexandria database"}, "values": {"has_imaginary_modes": false, "highest_frequency_cm-1": 986, "optical_frequencies_at_gamma_cm-1": [90, 138, 138, 150, 164, 164, 191, 191, 206, 231, 243, 243, 264, 307, 308, 308, 334, 334, 370, 381, 412, 412, 427, 477, 509, 775, 775, 784, 857, 857, 863, 899, 925], "highest_longitudinal_frequency_at_gamma_cm-1": 982, "frequencies_at_zone_boundary_cm-1": {"q = (0, 0, 1)": [60, 60, 101, 141, 141, 161, 163, 163, 177, 210, 220, 220, 223, 254, 254, 297, 304, 304, 304, 313, 321, 321, 398, 398, 398, 432, 482, 507, 771, 771, 866, 866, 892, 894, 918, 919], "q = (1/2, 0, 1/2)": [76, 103, 117, 120, 138, 154, 156, 168, 199, 218, 219, 237, 256, 262, 281, 282, 288, 310, 313, 324, 331, 337, 372, 382, 402, 436, 452, 532, 778, 786, 804, 852, 857, 897, 918, 980], "q = (1/2, 1/2, 0)": [79, 103, 123, 138, 139, 171, 179, 190, 194, 198, 201, 228, 248, 251, 256, 266, 282, 287, 311, 312, 333, 338, 369, 372, 427, 444, 468, 512, 782, 793, 844, 872, 884, 905, 915, 937]}, "dispersion_cm-1": {"(ζ, 0, 0)": {"ζ = 0": [0, 0, 0, 90, 138, 144, 150, 164, 164, 191, 206, 217, 231, 243, 264, 274, 307, 308, 321, 334, 337, 370, 381, 412, 412, 427, 477, 509, 775, 784, 856, 857, 863, 899, 925, 942], "ζ = 1/2*": [50, 70, 114, 129, 142, 148, 162, 174, 185, 199, 212, 226, 244, 247, 255, 278, 280, 290, 308, 325, 340, 346, 372, 405, 407, 443, 467, 515, 775, 787, 851, 862, 889, 897, 916, 938], "ζ = 1": [60, 60, 101, 141, 141, 161, 163, 163, 177, 210, 220, 220, 223, 254, 254, 297, 304, 304, 304, 313, 321, 321, 398, 398, 398, 432, 482, 507, 771, 771, 866, 866, 892, 894, 918, 919]}, "(ζ, ζ, 0)": {"ζ = 0": [0, 0, 0, 90, 138, 144, 150, 164, 164, 191, 206, 217, 231, 243, 264, 274, 307, 308, 321, 334, 337, 370, 381, 412, 412, 427, 477, 509, 775, 784, 856, 857, 863, 899, 925, 942], "ζ = 1/4*": [47, 72, 96, 111, 138, 151, 161, 170, 179, 197, 214, 218, 222, 262, 272, 275, 277, 313, 315, 318, 331, 356, 387, 389, 410, 437, 474, 511, 778, 787, 850, 870, 870, 900, 918, 943], "ζ = 1/2": [79, 103, 123, 138, 139, 171, 179, 190, 194, 198, 201, 228, 248, 251, 256, 266, 282, 287, 311, 312, 333, 338, 369, 372, 427, 444, 468, 512, 782, 793, 844, 872, 884, 905, 915, 937]}, "(0, 0, ζ)": {"ζ = 0": [0, 0, 0, 90, 138, 138, 164, 164, 173, 191, 191, 206, 243, 243, 264, 289, 308, 308, 334, 334, 359, 370, 381, 412, 412, 427, 477, 522, 775, 775, 817, 857, 857, 899, 925, 982], "ζ = 1/2*": [58, 58, 111, 111, 113, 146, 146, 158, 208, 214, 214, 222, 253, 280, 296, 296, 296, 316, 316, 328, 328, 344, 370, 370, 382, 438, 456, 539, 785, 785, 801, 851, 851, 892, 918, 981], "ζ = 1": [60, 60, 101, 141, 141, 161, 163, 163, 177, 210, 220, 220, 223, 254, 254, 297, 304, 304, 304, 313, 321, 321, 398, 398, 398, 432, 482, 507, 771, 771, 866, 866, 892, 894, 918, 919]}}, "density_of_states": {"bin_width_cm-1": 50, "percent_of_modes": [0, 4, 11, 11, 9, 13, 12, 7, 5, 3, 3, 0, 0, 0, 0, 6, 4, 7, 4, 2]}, "mean_frequency_cm-1": 397, "mean_frequency_by_element_cm-1": {"Ca": 253, "Hf": 137, "V": 430, "O": 440}, "debye_temperature_of_the_mean_frequency_K": 762, "widest_gap_cm-1": 231, "branch_groups": [{"branches": 27, "range_cm-1": [0, 482], "kinetic_energy_percent": {"O": 63, "V": 15, "Ca": 11, "Hf": 11}}, {"branches": 1, "range_cm-1": [507, 539], "kinetic_energy_percent": {"O": 71, "V": 26}}, {"branches": 2, "range_cm-1": [770, 793], "kinetic_energy_percent": {"O": 65, "V": 35}}, {"branches": 6, "range_cm-1": [799, 986], "kinetic_energy_percent": {"O": 81, "V": 18}}], "zero_point_energy_meV_per_atom": 73.9, "vibrational_free_energy_meV_per_atom": {"50 K": 74, "100 K": 72, "200 K": 64, "298 K": 48, "600 K": -35, "1000 K": -200}, "vibrational_entropy_J_per_K_mol_atoms": {"50 K": 1.0, "100 K": 4.4, "200 K": 12.2, "298 K": 18.8, "600 K": 33.2, "1000 K": 45.2}, "isochoric_heat_capacity_J_per_K_mol_atoms": {"50 K": 2.5, "100 K": 7.8, "200 K": 14.7, "298 K": 18.3, "600 K": 22.6, "1000 K": 24.0}, "isochoric_specific_heat_at_298_K_J_per_g_K": 0.488, "mean_on_site_force_constant_N_per_m": {"Ca": 168, "Hf": 261, "V": 804, "O": 252}, "rms_displacement_along_one_axis_at_298_K_Å": {"Ca": 0.074, "Hf": 0.066, "V": 0.066, "O": 0.095}, "rms_displacement_along_one_axis_at_0_K_Å": {"Ca": 0.044, "Hf": 0.029, "V": 0.036, "O": 0.06}, "rms_displacement_by_axis_at_298_K_Å": {"Ca": {"c": 0.071, "perpendicular to c": 0.075}, "Hf": {"c": 0.06, "perpendicular to c": 0.069}, "V": {"c": 0.058, "perpendicular to c": 0.069}, "O": {"c": 0.087, "perpendicular to c": 0.098}}}, "ground_state": {"method": "r²SCAN", "program": "dft", "energy_above_hull_meV_per_atom": 5, "magnetic_order": "none"}, "notes_on_the_results": {"notes": ["The zone's boundary is listed only where a wave doubles the cell. The softest mode there has 46% of its kinetic energy on Hf, 23% on O and 22% on V, and moves the atoms mostly perpendicular to c."]}, "run_times": {"this_property": ["r²SCAN single point, 17 runs (12 atoms, 128 k-points): 15 to 38 s each on 4 vCPUs, summing to 7.7 min.", "r²SCAN single point, 38 runs (24 atoms, 64 k-points): 9 to 19 s each on 16 vCPUs (AMD EPYC), summing to 9.2 min.", "r²SCAN DFPT permittivity and Born charges with their ground state (12 atoms, 5×5×5 k-mesh, further k-points of its own for the field's response): 9 s on 16 vCPUs (AMD EPYC).", "phonopy, phonon spectrum and thermal properties from given force constants (12 atoms): 2 s on 4 vCPUs (AMD EPYC).", "phonopy, phonon density of states from given force constants (12 atoms): 1 s on 4 vCPUs (AMD EPYC).", "phonopy, phonon dispersion from given force constants (12 atoms): 1 s on 4 vCPUs (AMD EPYC).", "Together these used 3.0 vCPU-hours."]}}